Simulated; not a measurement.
{"formula": "Ca4Mg[B4O6(OH)6](CO3)2", "space_group": "C2/m", "property": "phonon spectrum", "method": {"name": "harmonic phonons by finite displacements in r²SCAN+rVV10", "program": "Our DFT code for the forces and phonopy 4.13 for the interpolation, with our own scripts for the force constants and sums", "known_error": "In our tests of r²SCAN, 11 of 136 crystals with a measured structure had an imaginary mode, and in 7 crystals whose lowest mode was at 20i to 73i cm⁻¹, VASP's lay within 9 cm⁻¹ of it."}, "notes": ["The force constants are from frozen waves at 6 distinct wavevectors, on a superlattice that is at least 8 Å across.", "The LO–TO splitting is from Born charges and ε∞ found by perturbation theory in our DFT code with r²SCAN.", "The zone's boundary is listed only where a wave doubles the cell.", "The dispersion's lines are in the reciprocal axes of the conventional cell, and run from Γ up to the wave that doubles the primitive cell. A point with * is interpolated, which is least sure for the lowest branches, and can make a real mode imaginary. At ζ = 0 the longitudinal modes have their shift for that direction. On a superlattice under 10 Å across, a low mode with * can be off by half or more, as one was in our test of HfVGe. Only the lowest and the highest modes are listed, and … stands for the rest.", "A negative frequency is an imaginary one.", "Wavevectors q are in the reciprocal axes of the conventional cell.", "The remaining notes are on the crystal's structure and ground state.", "The gap in r²SCAN+rVV10 is typically 20 to 30% too narrow, by our tests."], "caution": "Some of these results are doubtful; see the notes after them.", "values": {"has_imaginary_modes": true, "most_imaginary_frequency_cm-1": -635, "most_imaginary_at": "Γ", "highest_frequency_cm-1": 3863, "optical_frequencies_at_gamma_cm-1": [-635, -194, 42, 62, 91, 120, 130, 137, 138, 141, 149, 163, 167, 167, 170, 181, 188, 198, 199, 200, 208, 218, 225, 243, 250, 251, 263, 272, 274, 275, 279, 294, 300, 306, 313, 315, 316, 335, 346, 353, 361, 389, 398, 403, 407, 411, 419, 437, 486, 497, 513, 555, 562, 563, 603, 614, 629, 635, 652, 656, 662, 669, 672, 716, 721, 735, 773, 775, 795, 837, 839, 850, 867, 869, 893, 921, 977, 982, 985, 991, 1014, 1030, 1065, 1066, 1071, 1073, 1124, 1130, 1200, 1202, 1210, 1247, 1390, 1443, 1446, 1465, 3678, 3681, 3841, 3847, 3859, 3863], "frequencies_at_zone_boundary_cm-1": {"q = (1, 0, 0)": [-635, -193, -72, 64, 64, 66, 94, 96, 98, 111, 120, 143, 147, 158, 165, 165, 169, 170, 192, 195, 198, 199, 201, 206, 225, 226, 228, 231, 248, 270, 272, 282, 286, 300, 301, 305, 311, 315, 315, 322, 341, 349, 350, 360, 390, 397, 405, 408, 412, 420, 438, 488, 498, 513, 554, 562, 563, 605, 617, 622, 640, 652, 661, 662, 666, 673, 717, 720, 738, 772, 776, 794, 839, 852, 854, 866, 869, 921, 922, 981, 985, 992, 996, 1017, 1032, 1066, 1068, 1068, 1074, 1124, 1131, 1201, 1212, 1216, 1275, 1389, 1446, 1462, 1468, 3678, 3684, 3841, 3847, 3860, 3863], "q = (1/2, 1/2, 0)": [-634, -137, -8, 46, 92, 97, 103, 113, 114, 117, 121, 134, 137, 142, 143, 168, 174, 179, 182, 188, 192, 194, 206, 209, 217, 230, 238, 248, 253, 262, 273, 277, 278, 289, 290, 308, 311, 314, 317, 329, 334, 338, 358, 366, 387, 394, 405, 419, 423, 435, 458, 484, 502, 542, 545, 549, 574, 599, 611, 629, 634, 641, 651, 665, 667, 672, 719, 720, 754, 762, 782, 785, 836, 841, 852, 864, 893, 918, 956, 969, 979, 983, 991, 1019, 1019, 1066, 1066, 1068, 1068, 1147, 1148, 1194, 1208, 1210, 1236, 1432, 1442, 1458, 1469, 3680, 3680, 3841, 3848, 3859, 3863], "q = (1, 0, 1/2)": [-604, -249, 50, 64, 98, 114, 126, 136, 144, 146, 150, 159, 162, 163, 165, 167, 174, 189, 198, 199, 206, 209, 212, 220, 237, 241, 243, 259, 262, 266, 267, 270, 277, 286, 287, 291, 300, 301, 310, 315, 326, 341, 356, 362, 364, 380, 394, 403, 433, 441, 458, 475, 537, 539, 545, 546, 597, 600, 613, 626, 631, 634, 653, 665, 665, 673, 691, 718, 727, 748, 756, 791, 837, 846, 847, 870, 877, 891, 896, 962, 964, 972, 999, 1035, 1040, 1064, 1071, 1084, 1097, 1113, 1142, 1178, 1212, 1256, 1310, 1399, 1429, 1460, 1490, 3680, 3683, 3844, 3844, 3861, 3863], "q = (0, 0, 1/2)": [-604, -248, 47, 66, 111, 125, 130, 130, 145, 146, 152, 158, 165, 167, 168, 173, 176, 178, 186, 198, 198, 209, 213, 221, 230, 237, 250, 257, 258, 262, 267, 268, 275, 280, 287, 287, 297, 306, 313, 322, 329, 342, 361, 364, 365, 383, 394, 401, 436, 438, 458, 471, 536, 540, 545, 546, 597, 600, 618, 624, 632, 632, 653, 665, 666, 673, 692, 718, 727, 744, 756, 791, 846, 847, 848, 862, 877, 891, 900, 958, 964, 972, 1002, 1035, 1040, 1064, 1071, 1087, 1094, 1113, 1142, 1177, 1212, 1251, 1317, 1399, 1429, 1464, 1485, 3680, 3683, 3844, 3844, 3861, 3863], "q = (1/2, 1/2, 1/2)": [-603, -243, 66, 68, 109, 116, 128, 138, 138, 144, 149, 158, 166, 175, 179, 180, 188, 191, 194, 198, 203, 206, 209, 216, 221, 241, 243, 255, 256, 265, 266, 267, 270, 281, 282, 286, 297, 302, 303, 307, 314, 332, 363, 370, 374, 381, 389, 424, 439, 443, 452, 495, 506, 530, 541, 554, 594, 598, 618, 627, 639, 643, 650, 665, 665, 671, 683, 723, 723, 743, 763, 780, 831, 846, 847, 862, 894, 929, 930, 933, 949, 970, 982, 1024, 1067, 1067, 1070, 1084, 1085, 1126, 1127, 1174, 1225, 1253, 1309, 1411, 1411, 1475, 1478, 3681, 3681, 3844, 3844, 3861, 3863]}, "dispersion_cm-1": {"(ζ, 0, 0)": {"ζ = 0": [-635, -194, 0, 0, 0, 42, 62, 91, 120, 130, 137, 138, 145, 149, 166, 167, 167, "…", 3684, 3841, 3847, 3860, 3863], "ζ = 1/2*": [-635, -194, -54, 40, 53, 56, 65, 93, 115, 116, 128, 148, 151, 151, 163, "…", 3684, 3841, 3847, 3860, 3863], "ζ = 1": [-635, -193, -72, 63, 64, 66, 94, 96, 98, 111, 119, 143, 147, 158, 165, "…", 3684, 3841, 3847, 3860, 3863]}, "(0, ζ, 0)": {"ζ = 0": [-635, -137, 0, 0, 0, 42, 90, 91, 120, 130, 137, 138, 141, 149, 163, 167, 170, "…", 3681, 3841, 3848, 3859, 3863], "ζ = 1/2*": [-634, -138, -14, 44, 93, 98, 109, 110, 114, 119, 123, 132, 134, 139, 149, "…", 3680, 3841, 3848, 3859, 3863], "ζ = 1": [-635, -193, -72, 63, 64, 66, 94, 96, 98, 111, 119, 143, 147, 158, 165, "…", 3684, 3841, 3847, 3860, 3863]}, "(0, 0, ζ)": {"ζ = 0": [-635, -194, 0, 0, 0, 42, 62, 91, 120, 137, 138, 141, 148, 149, 163, 167, 167, "…", 3683, 3841, 3847, 3859, 3863], "ζ = 1/4*": [-620, -223, 38, 62, 81, 95, 98, 119, 136, 140, 143, 145, 153, 165, 168, "…", 3683, 3842, 3846, 3860, 3863], "ζ = 1/2": [-604, -248, 47, 66, 111, 125, 130, 130, 145, 146, 152, 158, 165, 167, 168, "…", 3683, 3844, 3844, 3861, 3863]}}, "density_of_states": {"bin_width_cm-1": 200, "percent_of_modes": [17, 25, 10, 14, 10, 9, 3, 4, 0, 0, 0, 0, 0, 0, 0, 0, 0, 0, 2, 4], "percent_imaginary": 2.1}, "mean_frequency_cm-1": null, "zero_point_energy_meV_per_atom": null, "vibrational_entropy_J_per_K_mol_atoms": null, "isochoric_heat_capacity_J_per_K_mol_atoms": null}, "structure": {"cell": {"a": 17.286, "b": 8.53, "c": 4.447, "beta": 101.37}, "sites": [["Ca", "8j", 0.1569, 0.2332, 0.1442], ["Mg", "2a", 0, 0, 0], ["H", "4i", 0.2181, 0, 0.6795], ["H", "8j", 0.0073, 0.3968, 0.2105], ["B", "4h", 0, 0.2288, 0.5], ["B", "4i", 0.099, 0, 0.6141], ["C", "4i", 0.3101, 0, 0.2546], ["O", "4i", 0.1025, 0, 0.303], ["O", "4i", 0.1803, 0, 0.8139], ["O", "4i", 0.3532, 0, 0.0503], ["O", "8j", 0.0455, 0.3271, 0.3255], ["O", "8j", 0.0569, 0.138, 0.7189], ["O", "8j", 0.2128, 0.3679, 0.6491]], "relaxed_in": "r²SCAN+rVV10", "starting_structure": "a measured one from the Crystallography Open Database"}, "ground_state": {"method": "r²SCAN+rVV10", "program": "our DFT code", "energy_above_hull_meV_per_atom": 32, "magnetic_order": "none"}, "notes_on_the_results": {"notes": ["There are imaginary modes at 6 of the 6 wavevectors that were calculated. The lowest calculated mode is 635i cm⁻¹ at Γ. It has 99% of its kinetic energy on H. H moves furthest. So the crystal would distort at 0 K, unless zero-point motion prevents it. Heat can make such a structure stable, which harmonic phonons can't show.", "The optical frequencies at Γ are without the shift of the longitudinal modes, which takes none above the highest.", "The sums over the modes don't count as values, since they need every mode to be real. With every imaginary mode, which is 2.1% of all, taken as a real one of the same size, the sums over the zone give a mean frequency of 746 cm⁻¹, a zero-point energy of 138.8 meV per atom, and at 298 K an entropy of 13.4 and a heat capacity of 14.0 J/(K·mol of atoms). The lowest gap in the spectrum runs from 605 to 611 cm⁻¹."]}, "run_times": {"this_property": ["Our DFT code, r²SCAN+rVV10 single point, 262 runs: from 10 s (35 atoms, 64 k-points) to 56 s (70 atoms, 32 k-points) on 16 vCPUs, summing to 1.7 h.", "Our DFT code, r²SCAN DFPT permittivity and Born charges with their ground state (35 atoms, 32 k-points, further k-points of its own for the field's response): 14 s on 16 vCPUs (Intel Xeon).", "phonopy, phonon spectrum and thermal properties from given force constants (35 atoms): 23 s on 4 vCPUs (AMD EPYC).", "phonopy, phonon density of states from given force constants (35 atoms): 11 s on 4 vCPUs (AMD EPYC).", "phonopy, phonon dispersion from given force constants (35 atoms): 2 s on 4 vCPUs (AMD EPYC).", "Together these used 27 vCPU-hours."]}}